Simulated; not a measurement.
{"formula": "RbKIn2Br4", "space_group": "P2/m", "property": "band gap", "method": {"name": "HSE06, without phonons or spin–orbit coupling, but for the values that name the coupling", "program": "dft", "known_error": "In our tests on 31 oxides and halides of Zn, Cd, Ga, In, Ge, Sn or Sb, HSE06's gap was nearly always narrower than the measured one, by 0.55 eV on average."}, "notes": ["Coordinates of k are in the reciprocal axes of the conventional cell."], "structure": {"cell": {"a": 8.153, "b": 4.69, "c": 8.132, "beta": 109.38}, "sites": [["Rb", "1a", 0, 0, 0], ["K", "1f", 0, 0.5, 0.5], ["In", "1e", 0.5, 0.5, 0], ["In", "1g", 0.5, 0, 0.5], ["Br", "2m", 0.2491, 0, 0.7439], ["Br", "2n", 0.2536, 0.5, 0.2572]], "relaxed_in": "r²SCAN+rVV10", "starting_structure": "a calculated one from the Alexandria database"}, "values": {"band_gap_eV": 3.27, "gap_type": "indirect", "valence_top_at": "zone-boundary point k = (0, 0.5, 0.5)", "conduction_bottom_at": "zone-boundary point k = (0.5, 0, 0)", "least_direct_gap_eV": 3.33, "least_direct_gap_at": "zone-boundary point k = (0.5, 0, 0)", "band_gap_with_spin_orbit_eV": 3.25}, "ground_state": {"method": "r²SCAN+rVV10", "program": "dft", "energy_above_hull_meV_per_atom": 59, "band_gap_eV": 2.76, "magnetic_order": "none"}, "notes_on_the_results": {"notes": ["The gap with spin–orbit coupling is HSE06's, less the 0.02 eV that the coupling takes from the gap in r²SCAN on this structure."]}, "run_times": {"this_property": ["HSE06 single point with band energies (8 atoms, 45 k-points, bands at 10 k-points): 21 s on 16 vCPUs (Intel Xeon).", "r²SCAN single point, 2 runs (8 atoms): 4 s (32 k-points) and 19 s (120 k-points) on 4 vCPUs.", "r²SCAN single point with band energies (8 atoms, 32 k-points, bands at 98 k-points): 10 s on 16 vCPUs (Intel Xeon).", "r²SCAN single point with band energies (8 atoms, 32 k-points, bands at 25 k-points): 7 s on 4 vCPUs (AMD EPYC).", "r²SCAN+SOC single point with band energies (8 atoms, 32 k-points, with a search for the band edges over many further k-points): 16 s on 16 vCPUs (Intel Xeon).", "Together these used 15 vCPU-minutes.", "Of these, the runs added for a study of the band edges with spin–orbit coupling (methods run: r²SCAN, r²SCAN+SOC) used 8.9 vCPU-minutes.", "A calculation may also rest on runs that weren't added for it."]}}